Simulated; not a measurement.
{"formula": "Fr2NaLaBr6", "space_group": "Fm-3m", "property": "spin–orbit splittings at the band edges", "method": {"name": "r²SCAN with spin–orbit coupling", "program": "dft", "known_error": "In our tests on 11 semiconductors with no atom heavier than tellurium, r²SCAN's split-off energies were typically 5% under the measured ones (in Carrier and Wei, arXiv:cond-mat/0403409), while its gaps are usually too narrow, and its spin splittings have had only one test against measurement (Sakano et al., arXiv:1205.3005)."}, "notes": ["The bands, and so the gap, were made self-consistent with spin–orbit coupling, with no atom moved.", "The crystal has an inversion, which with time reversal keeps every level twofold, so no band's spins are split.", "The remaining notes are on the crystal's structure and ground state.", "Nearly all the compounds of Fr from which the hull is built are copies of like elements' compounds, so a missing competing phase is likelier than usual.", "The gap of a halide in r²SCAN+rVV10 is typically 25 to 35% too narrow, by our tests.", "With spin–orbit coupling a gap in r²SCAN+rVV10 is usually too narrow, so it needn't be nearer the real one than the gap without."], "values": {"r²SCAN_gap_without_the_coupling_eV": 4.57, "r²SCAN_gap_with_the_coupling_eV": 4.42, "valence_top_at": "Γ", "conduction_bottom_at": "Γ", "valence_spin_splitting_meV": 0, "valence_spin_splitting_coefficient_α_eV_Å": 0, "conduction_spin_splitting_meV": 0, "conduction_spin_splitting_coefficient_α_eV_Å": 0}, "structure": {"cell": {"a": 11.5}, "sites": [["Fr", "8c", 0.25, 0.25, 0.25], ["Na", "4a", 0, 0, 0], ["La", "4b", 0.5, 0.5, 0.5], ["Br", "24e", 0.2474, 0, 0]], "relaxed_in": "r²SCAN+rVV10", "starting_structure": "a guess, made by putting other elements into another crystal's structure, with its cell estimated from like compounds, by learned potentials and a fit to DFT's volumes"}, "ground_state": {"method": "r²SCAN+rVV10", "program": "dft", "energy_above_hull_meV_per_atom": 4, "magnetic_order": "none"}, "notes_on_the_results": {"notes": ["Without the coupling, the valence edge at Γ is a threefold level. With it, the second pair of levels there lies under 1 meV lower than the first, and the third 143 meV lower. The closest fit to one threefold level has a split-off energy of 143 meV. That doesn't count as a value, since without the coupling another level lies only 239 meV beyond it, and may be among those pairs.", "Without the coupling, the conduction edge isn't a threefold level that lies clear of the other bands, so it gets no split-off energy."]}, "run_times": {"this_property": ["r²SCAN single point, 2 runs (10 atoms): 5 s (3×3×3 k-mesh) and 6 s (5×5×5 k-mesh) on 4 vCPUs (AMD EPYC).", "r²SCAN single point with band energies, 2 runs (10 atoms, 3×3×3 k-mesh): 4 s (bands at 2 k-points) and 9 s (bands at 22 k-points) on 4 vCPUs (AMD EPYC).", "r²SCAN+SOC single point with band energies (10 atoms, 3×3×3 k-mesh, with a search for the band edges over many further k-points): 77 s on 16 vCPUs (Intel Xeon).", "Together these used 22 vCPU-minutes."]}}